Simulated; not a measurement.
{"formula": "LaAu4In2", "space_group": "I4/mmm", "property": "plasma frequency and Fermi velocity", "method": {"name": "r²SCAN", "program": "The DFT code and BoltzTraP2 26.3.1", "known_error": "In our tests on 28 metals, its plasma frequencies missed the measured ones by 13% in the median and were mostly too high, most of all in the magnets Fe and FeSn, at 1.7 and 2.6 times the measured."}, "notes": ["BoltzTraP2 interpolated the bands from 2393 irreducible k-points. The sums over the Fermi surface are at 300 K, without spin–orbit coupling. The plasma frequency is Drude's, unscreened. All electrons are taken to have one mean free path λ, which isn't calculated. Correlations that make electrons heavier are left out."], "structure": {"cell": {"a": 7.19, "c": 5.731}, "sites": [["La", "2a", 0, 0, 0], ["Au", "8h", 0.3053, 0.3053, 0], ["In", "4d", 0, 0.5, 0.25]], "relaxed_in": "r²SCAN", "starting_structure": "a calculated one from the Alexandria database"}, "values": {"plasma_frequency_eV": 4.54, "rms_fermi_velocity_1e5_m_per_s": 7.46, "resistivity_times_mean_free_path_1e-16_ohm_m2": 18.6, "lowest_plasma_frequency_eV": 4.34, "highest_plasma_frequency_eV": 4.64, "resistivity_times_mean_free_path_along_best_axis_1e-16_ohm_m2": 17.4, "resistivity_times_mean_free_path_along_worst_axis_1e-16_ohm_m2": 21.3}, "ground_state": {"method": "r²SCAN", "program": "dft", "energy_above_hull_meV_per_atom": 18, "magnetic_order": "none"}, "notes_on_the_results": {"notes": ["The plasma frequency is 4.64 eV in the ab plane and 4.34 along c, with a root mean square of 4.54. On their own k-mesh, these sums have 0.30 states per eV and atom at the Fermi level.", "The resistivity times λ is 17.4 × 10⁻¹⁶ Ω m² in the ab plane and 21.3 along c, with a harmonic mean of 18.6."]}, "run_times": {"this_property": ["r²SCAN single point with band energies, 2 runs (7 atoms, 7×7×7 k-mesh): 10 s (bands at 59 k-points) and 20 s (bands at 138 k-points) on 4 vCPUs (AMD EPYC).", "r²SCAN single point with band energies, 8 runs (7 atoms, 7×7×7 k-mesh): from 13 s (bands at 320 k-points) to 31 s (bands at 1,196 k-points) on 16 vCPUs (AMD EPYC), summing to 2.3 min.", "BoltzTraP2, band interpolation and Boltzmann transport, 5 runs (7 atoms, 4 bands): from 11 s (59 irreducible k-points) to 50 s (2,393 irreducible k-points) on 4 vCPUs (AMD EPYC), summing to 1.7 min.", "Together these used 46 vCPU-minutes."]}}